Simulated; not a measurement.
{"formula": "Sr3Au2Zn2P4", "space_group": "P-3m1", "property": "optical response and colour of a metal", "method": {"name": "r²SCAN", "program": "dft", "known_error": "In our tests on 21 metals, its reflectance near 633 nm missed the measured one by 4 percentage points in the median, but by 19 to 28 in copper, TiN and AuAl₂, and in an earlier test by 38 in VN."}, "notes": ["The spectrum is that of independent particles, without local fields or spin–orbit coupling. The free electrons' damping isn't calculated, but taken as 0.1 eV. The transitions between bands are smeared by 0.1 eV, and their lifetimes, which would smooth peaks and dips, are left out.", "A reflectance is a flat surface's at normal incidence, and the colour is that of its mirror reflection in daylight. They and ε are means over polarisations. The film is free-standing and has that mean ε, and the sunlight is AM1.5G. The sphere is far smaller than the wavelength, and a value for a range is a mean over photon energy."], "caution": "Some of these results are doubtful; see the notes after them.", "structure": {"cell": {"a": 4.255, "c": 15.543}, "sites": [["Sr", "1a", 0, 0, 0], ["Sr", "2c", 0, 0, 0.2773], ["Au", "2d", "1/3", "2/3", 0.1388], ["Zn", "2d", "1/3", "2/3", 0.5582], ["P", "2d", "1/3", "2/3", 0.3996], ["P", "2d", "1/3", "2/3", 0.8613]], "relaxed_in": "r²SCAN", "starting_structure": "a calculated one, made by putting other elements into a structure from the Materials Project or the Crystallography Open Database and relaxing it with the learned potential PET-OMat"}, "values": {"unscreened_plasma_energy_of_free_electrons_eV": null, "polarisation_of_plasmon_and_onset": "none, as they are those of the mean ε", "lowest_plasmon_eV": null, "interband_onset_eV": null, "reflectance_percent": {"450 nm": 42, "550 nm": 40, "633 nm": 36, "650 nm": 35}, "permittivity_at_633_nm": {"ε1": 15, "ε2": 3.9}, "interband_ε2": {"0.5 eV": 10, "0.75 eV": 5.8, "1 eV": 3.5, "1.25 eV": 3.0, "1.5 eV": 2.7, "2 eV": 4.6, "3 eV": 11, "5 eV": 8.2}, "colour_CIELAB": {"L*": 69, "a*": -2, "b*": -2, "C*": 3}, "sunlight_absorbed_by_an_opaque_piece_percent": 66, "daylight_through_a_10_nm_film_percent": 36, "width_of_hyperbolic_range_eV": 0.0, "absorption_of_a_small_sphere_in_water_um2_per_um3": {"400 to 700 nm": 8.0, "700 to 1350 nm": 2.0}, "mean_interband_ε2_from_800_to_2500_nm": 4.6}, "ground_state": {"method": "r²SCAN", "program": "dft", "energy_above_hull_meV_per_atom": 21, "magnetic_order": "none"}, "notes_on_the_results": {"notes": ["In this method it is a semimetal, whose few free carriers depend on how the Fermi level is smeared. Their plasma energy comes out about 1.1 eV (1.4 across c and 0.2 along c), which is too rough to count as a value, and the plasmon gets none either.", "Up to 8 eV, the mean ε₂ of the transitions between bands has local peaks of 14 at 2.8 eV, 14 at 3.7 eV and 9.7 at 5.9 eV. It is already over 1 at 0.3 eV, the lowest energy that is looked at, so no onset is given.", "At 633 nm, depending on the polarisation, it reflects 38% across c and 32% along c, a contrast of 6 points.", "The absorption of a small sphere of it in water has no strong, clear peak between 0.5 and 5 eV, but rises to 45 μm² per μm³ by 5 eV. The sphere's plasmon needs ε₁ near −3.5 and a small ε₂.", "From 4.98 eV to 5.95 eV, ε₁ is negative for one polarisation and positive for another, and that is the widest of several such stretches. But to count as hyperbolic it has to be larger in size than ε₂ in both, and no such range is 0.05 eV wide. Within that stretch it comes nearest at 5.52 eV, where ε is −1.9 + 7.6i across c and 3.6 + 8.4i along c.", "The remaining notes are on the crystal's structure and ground state.", "The ground state's bands, in r²SCAN, touch or overlap only slightly, and that functional can close a real gap."]}, "run_times": {"this_property": ["r²SCAN single point with independent-particle optics (11 atoms, 300 k-points, 140 bands, k·p interpolation between the k-points): 92 s on 4 vCPUs (AMD EPYC)."]}}